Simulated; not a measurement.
{"formula": "Ca6AgGa5", "space_group": "Cmmm", "property": "plasma frequency and Fermi velocity", "method": {"name": "r²SCAN", "program": "The DFT code and BoltzTraP2 26.3.1", "known_error": "In our tests on 28 metals, its plasma frequencies missed the measured ones by 13% in the median and were mostly too high, most of all in the magnets Fe and FeSn, at 1.7 and 2.6 times the measured."}, "notes": ["BoltzTraP2 interpolated the bands from 15802 irreducible k-points. The sums over the Fermi surface are at 300 K, without spin–orbit coupling. The plasma frequency is Drude's, unscreened. All electrons are taken to have one mean free path λ, which isn't calculated. Correlations that make electrons heavier are left out."], "values": {"plasma_frequency_eV": 5.0, "rms_fermi_velocity_1e5_m_per_s": 6.9, "resistivity_times_mean_free_path_1e-16_ohm_m2": 14.7, "lowest_plasma_frequency_eV": 4.62, "highest_plasma_frequency_eV": 5.2, "resistivity_times_mean_free_path_along_best_axis_1e-16_ohm_m2": 13.4, "resistivity_times_mean_free_path_along_worst_axis_1e-16_ohm_m2": 17.0}, "structure": {"cell": {"a": 5.159, "b": 15.504, "c": 7.326}, "sites": [["Ca", "4k", 0, 0, 0.2514], ["Ca", "8n", 0, 0.3337, 0.2516], ["Ag", "2b", 0.5, 0, 0], ["Ga", "2c", 0.5, 0, 0.5], ["Ga", "4i", 0, 0.1692, 0], ["Ga", "4j", 0, 0.1675, 0.5]], "relaxed_in": "r²SCAN", "starting_structure": "a calculated one from the Alexandria database"}, "ground_state": {"method": "r²SCAN", "program": "dft", "energy_above_hull_meV_per_atom": 50, "magnetic_order": "none"}, "notes_on_the_results": {"notes": ["The plasma frequency is 5.20 eV along a, 5.15 along b and 4.62 along c, with a root mean square of 5.00. On their own k-mesh, these sums have 0.49 states per eV and atom at the Fermi level.", "The resistivity times λ is 13.4 × 10⁻¹⁶ Ω m² along a, 14.1 along b and 17.0 along c, with a harmonic mean of 14.7."]}, "run_times": {"this_property": ["r²SCAN single point with band energies, 23 runs (12 atoms, 160 k-points): from 14 s (bands at 60 k-points) to 91 s (bands at 1,976 k-points) on 16 vCPUs (AMD EPYC), summing to 17 min.", "BoltzTraP2, band interpolation and Boltzmann transport, 5 runs (12 atoms, 8 bands): from 5 s (60 irreducible k-points) to 28 s (2,169 irreducible k-points) on 4 vCPUs (AMD EPYC), summing to 61 s.", "BoltzTraP2, band interpolation and Boltzmann transport, 2 runs (12 atoms, 8 bands): 1.8 min (5,850 irreducible k-points) and 17 min (15,802 irreducible k-points) on 32 vCPUs.", "Together these used 15 vCPU-hours."]}}